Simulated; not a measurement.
{"formula": "K3NaFeCl6", "space_group": "C2/m", "property": "band gap", "method": {"name": "HSE06, without phonons or spin–orbit coupling", "program": "dft", "known_error": "In our tests on 44 magnetic insulators of 3d metals, HSE06 missed the measured gap, mostly an edge of absorption, by 0.7 eV on average, and was usually too wide."}, "notes": ["Whether the gap is direct is judged in the zone of the magnetic cell, which is twice as large as the crystal's primitive cell and folds its bands.", "Excitations within a partly filled d shell can absorb light far below this gap.", "The remaining notes are on the crystal's structure and ground state.", "r²SCAN+U+rVV10 can choose the wrong magnetic order, or give one to a crystal that really has none.", "With a U, an order of the d orbitals can distort a crystal far more than it really does."], "values": {"band_gap_eV": 3.88, "gap_type": "direct", "least_direct_gap_eV": 3.88, "sizes_of_the_largest_moments_within_atomic_spheres_μB": {"Fe": 3.63}}, "structure": {"cell": {"a": 8.601, "b": 12.633, "c": 6.71, "beta": 121.99}, "sites": [["K", "2a", 0, 0, 0], ["K", "4f", 0.25, 0.25, 0.5], ["Na", "2b", 0, 0.5, 0], ["Fe", "2d", 0, 0.5, 0.5], ["Cl", "4i", 0.2214, 0, 0.5359], ["Cl", "8j", 0.1387, 0.3608, 0.8123]], "relaxed_in": "r²SCAN+U+rVV10 (U = 2.5 eV on Fe)", "starting_structure": "a calculated one from the Materials Project"}, "ground_state": {"method": "r²SCAN+U+rVV10", "program": "dft", "energy_above_hull_meV_per_atom": 70, "band_gap_eV": 3.23, "magnetic_order": "antiferromagnetic"}, "notes_on_the_results": {"notes": ["The remaining notes are on the crystal's structure and ground state.", "The crystal's relaxation began in space group R-3m with 11 atoms in the primitive cell, and didn't keep that symmetry.", "The crystal lies 70 meV per atom above another structure of this formula, one from the Materials Project in space group C2/c."]}, "run_times": {"this_property": ["HSE06 single point with band energies (22 atoms, 12 k-points, bands at 4 k-points, spin-polarised): 83 s on 16 vCPUs (AMD EPYC)."]}}